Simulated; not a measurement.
{"formula": "Th2RuIr3Si4", "space_group": "P-4m2", "property": "electric field gradients and quadrupole couplings", "method": {"name": "r²SCAN", "program": "dft", "known_error": "These runs use's own PAW data, which differ from the ground state's."}, "notes": ["The gradients are for atoms at rest. Vzz is the tensor's principal value of largest size. A coupling is the size of eQVzz/h, for the isotope's tabulated quadrupole moment Q (Stone, IAEA, INDC(NDS)-0833, 2021). A site's number counts its element's sites in the structure's order.", "Spin–orbit coupling is left out, which can move the gradients at and beside Th and Ir. In our tests it moved some heavy elements' by next to nothing, and Bi's in Bi₂Se₃ by over half.", "We haven't compared a gradient at Th with measurement, so the known error doesn't cover it."], "caution": "Some of these results are doubtful; see the notes after them.", "structure": {"cell": {"a": 4.212, "c": 9.767}, "sites": [["Th", "2g", 0, 0.5, 0.2544], ["Ru", "1a", 0, 0, 0], ["Ir", "1b", 0.5, 0.5, 0], ["Ir", "2g", 0, 0.5, 0.6267], ["Si", "1c", 0.5, 0.5, 0.5], ["Si", "1d", 0, 0, 0.5], ["Si", "2g", 0, 0.5, 0.8757]], "relaxed_in": "r²SCAN", "starting_structure": "a calculated one from the Alexandria database"}, "values": {"sites": {"Th": {"Vzz_1e21_V_per_m2": 11.7, "asymmetry": 0.15, "isotope": "229Th", "quadrupole_coupling_size_MHz": 879, "highest_NQR_line_MHz": 262}, "Ru": {"Vzz_1e21_V_per_m2": 4.37, "asymmetry": 0.0, "isotope": "101Ru", "quadrupole_coupling_size_MHz": 48.6, "highest_NQR_line_MHz": 14.6}, "Ir1": {"Vzz_1e21_V_per_m2": 13.2, "asymmetry": 0.0, "Vzz_axis": "along c", "isotope": "191Ir", "quadrupole_coupling_size_MHz": 260, "highest_NQR_line_MHz": 130}, "Ir2": {"Vzz_1e21_V_per_m2": -0.83, "asymmetry": 0.7, "Vzz_axis": "at right angles to c", "isotope": "191Ir", "quadrupole_coupling_size_MHz": 16.3, "highest_NQR_line_MHz": 8.8}, "Si1": {"Vzz_1e21_V_per_m2": -2.48, "asymmetry": 0.0}, "Si2": {"Vzz_1e21_V_per_m2": -2.4, "asymmetry": 0.0}, "Si3": {"Vzz_1e21_V_per_m2": -1.27, "asymmetry": 0.38}}}, "ground_state": {"method": "r²SCAN", "program": "dft", "energy_above_hull_meV_per_atom": 0, "magnetic_order": "none"}, "notes_on_the_results": {"notes": ["At Ir2, a coarser mesh of k-points changes the gradient by 6%.", "By Löwdin's projections in the DFT code, Ir1's d orbitals hold 8.05 electrons, and dxy + dx²−y² − (dxz + dyz)/2 − dz² is −0.16, with z along the axis of Vzz; Ir2's d orbitals hold 8.06 electrons, and dxy + dx²−y² − (dxz + dyz)/2 − dz² is +0.03, with z along the axis of Vzz. These counts move charge from anions to cations, so they compare only between sites with like neighbours, and to about 0.03 electron. A positive imbalance makes Vzz more positive, but uneven p orbitals, which aren't counted, often outweigh it.", "The gradient at Ir1 and Ir2 is less sure than the known error says.", "At Th, Ru, Si1, Si2 and Si3, a coarser mesh of k-points may change the gradient by up to a quarter, or by 0.04 × 10²¹ V/m² where it is small."]}, "run_times": {"this_property": ["r²SCAN single point with electric field gradients (10 atoms, 2,352 k-points): 3.6 min on 4 vCPUs (Intel Xeon).", "r²SCAN single point with electric field gradients on a coarser k-mesh as a check (10 atoms, 1,152 k-points): 45 s on 4 vCPUs (Intel Xeon).", "r²SCAN single point (10 atoms, 576 k-points): 66 s on 4 vCPUs (Intel Xeon).", "Together these used 22 vCPU-minutes."]}}